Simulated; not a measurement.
{"formula": "Co2RuGa4", "space_group": "I4/mmm", "property": "electric field gradients and quadrupole couplings", "method": {"name": "r²SCAN", "program": "dft", "known_error": "In our tests on 74 crystals, none a known magnet or with a U, 83 quadrupole couplings lay typically 10% from the measured ones, but small ones can be far off, and in four salts with nearly degenerate d orbitals Fe's Mössbauer splittings were mostly 1.6 to 3 times too large."}, "notes": ["The gradients are for atoms at rest. Vzz is the tensor's principal value of largest size. A coupling is the size of eQVzz/h, for the isotope's tabulated quadrupole moment Q (Stone, IAEA, INDC(NDS)-0833, 2021).", "The gradients are those of the magnetic state, whose order, uneven filling of the orbitals or slight distortion can give a site a gradient or an asymmetry that the structure's symmetry forbids. Where it makes a site's atoms differ, the largest is given. An NQR line leaves out the hyperfine field of that order, which would split it.", "The remaining notes are on the crystal's structure and ground state.", "r²SCAN puts the magnetic metals Cr, Fe and Co too low in energy beside many of their compounds, so one that has been made can seem unstable, most of all where that element is among its competing phases.", "r²SCAN can give a metal moments that are too large, or that the real one lacks, and can choose the wrong order."], "caution": "Some of these results are doubtful; see the notes after them.", "structure": {"cell": {"a": 5.74, "c": 5.818}, "sites": [["Co", "4c", 0, 0.5, 0], ["Ru", "2a", 0, 0, 0], ["Ga", "8f", 0.25, 0.25, 0.25]], "relaxed_in": "r²SCAN", "starting_structure": "a calculated one from the Alexandria database"}, "values": {"sites": {"Co": {"Vzz_1e21_V_per_m2": 1.95, "asymmetry": 0.74, "isotope": "59Co", "quadrupole_coupling_size_MHz": 19.8, "highest_NQR_line_MHz": 4.0}, "Ru": {"Vzz_1e21_V_per_m2": -0.93, "asymmetry": 0.0, "isotope": "101Ru", "quadrupole_coupling_size_MHz": 10.4, "highest_NQR_line_MHz": 3.11}, "Ga": {"Vzz_1e21_V_per_m2": 9.44, "asymmetry": 0.59, "Vzz_axis": "at 67° to its shortest bond (to Co)", "isotope": "69Ga", "quadrupole_coupling_size_MHz": 39.0, "highest_NQR_line_MHz": 20.6}}}, "ground_state": {"method": "r²SCAN", "program": "dft", "energy_above_hull_meV_per_atom": 84, "magnetic_order": "ferrimagnetic", "kind_of_order_is_decided_in_this_method": false}, "notes_on_the_results": {"notes": ["By Löwdin's projections, Ga's p orbital along the axis of Vzz holds 0.63 electrons, and the two across it 0.79 each on average. These counts move charge from anions to cations, so they compare only between sites with like neighbours, and to about 0.03 electron. In our tests an imbalance of under 0.2 electron followed the gradient poorly.", "At Co and Ru, a coarser mesh of k-points may change the gradient by up to a quarter, or by 0.04 × 10²¹ V/m² where it is small.", "The remaining notes are on the crystal's structure and ground state.", "The magnetic order is undecided, since the lowest states are too close to rank with confidence."]}, "run_times": {"this_property": ["r²SCAN single point with electric field gradients, 2 runs (7 atoms, spin-polarised): 29 s (1,944 k-points) and 84 s (4,000 k-points) on 16 vCPUs.", "r²SCAN single point (7 atoms, 864 k-points, spin-polarised): 1.9 min on 4 vCPUs (Intel Xeon).", "Together these used 38 vCPU-minutes."]}}